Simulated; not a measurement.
{"formula": "Sr2SnTe3", "space_group": "Immm", "property": "lattice thermal conductivity", "of": {"temperature_K": 300}, "method": {"name": "harmonic phonons by finite displacements in r²SCAN+rVV10", "program": "Our DFT code for the forces and phonopy 4.13 for the interpolation, with our own scripts for the force constants and sums", "known_error": "In our tests of r²SCAN, 11 of 136 crystals with a measured structure had an imaginary mode, and in 7 crystals whose lowest mode was at 20i to 73i cm⁻¹, VASP's lay within 9 cm⁻¹ of it."}, "notes": ["The values leave out spin–orbit coupling.", "The remaining notes are on the crystal's structure and ground state.", "The gap in r²SCAN+rVV10 is typically 20 to 30% too narrow, by our tests."], "caution": "Some of these results are doubtful; see the notes after them.", "structure": {"cell": {"a": 4.647, "b": 6.563, "c": 13.991}, "sites": [["Sr", "4i", 0, 0, 0.333], ["Sn", "2a", 0, 0, 0], ["Te", "2d", 0.5, 0, 0.5], ["Te", "4j", 0.5, 0, 0.1608]], "relaxed_in": "r²SCAN+rVV10", "starting_structure": "a calculated one from the Alexandria database"}, "values": {"conductivity_W_per_m_K": null}, "ground_state": {"method": "r²SCAN+rVV10", "program": "our DFT code", "energy_above_hull_meV_per_atom": 38, "magnetic_order": "none"}, "notes_on_the_results": {"notes": ["No conductivity was calculated, since the Boltzmann equation needs every phonon to be real.", "There are imaginary modes at 3 of the 5 wavevectors that were calculated. The lowest calculated mode is 59i cm⁻¹ at Γ. It has 53% of its kinetic energy on Sn and 47% on Te, and moves the atoms mostly along b. Sn moves furthest. So the crystal would distort at 0 K, unless zero-point motion prevents it. Heat can make such a structure stable, which harmonic phonons can't show."]}, "run_times": {"this_property": ["Our DFT code, r²SCAN+rVV10 single point, 9 runs (6 atoms, 128 k-points): 14 to 32 s each on 4 vCPUs (AMD EPYC), summing to 3.9 min.", "Our DFT code, r²SCAN+rVV10 single point, 23 runs (12 atoms, 64 k-points): 13 to 19 s each on 16 vCPUs (AMD EPYC), summing to 5.9 min.", "Our DFT code, r²SCAN DFPT permittivity and Born charges with their ground state (6 atoms, 120 k-points, 540-point k-mesh for the density and further k-points of its own for the field's response): 70 s on 16 vCPUs (AMD EPYC).", "phonopy, phonon spectrum and thermal properties from given force constants (6 atoms): 3 s on 4 vCPUs (Intel Xeon).", "phonopy, phonon density of states from given force constants (6 atoms): 1 s on 4 vCPUs (Intel Xeon).", "Together these used 2.2 vCPU-hours."]}}